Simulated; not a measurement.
{"series": "Reduction of Cr(VI) with n × fluoride, at a net charge of 0, to Cr(III), with a proton for each electron", "what_changes": "the number of ligands, n", "about": "These values are gathered from the members' own records, and the series may have further members that aren't given here. A pair of members is compared in the methods that have both. The methods disagree on it if two put it in opposite orders, each by more than any stated margin, and it's otherwise too close to tell if one is within that margin. Signs are counted likewise. A percentage is null where the mean size is within the margin. Agreement between methods doesn't show that they're right.", "quantities": [{"quantity": "standard potential against the hydrogen electrode, in V, with no outer waters", "methods_and_checks": ["Single points in def2-TZVPD and SMD water, with any CCSD(T) in a local approximation (DLPNO) and near its basis limit, on B3LYP-D4's structures and vibrations of the lowest forms that a learned potential proposed, at 25 °C. Each species' form was chosen by ωB97M-V, allowing for outer waters, and so needn't be its lowest without them, or in another method. Against 76 potentials that were measured, or follow from measured constants, ωB97M-V's values with no outer waters were 0.47 V off on average (83% of their mean size), with a mean error of +0.43. The other methods' average misses were: PBE0-D3(BJ) 0.36, r²SCAN-D4 0.27, LC-ωPBE-D3(BJ) 0.44, CCSD(T) 0.29 (on 12). Between like-charged cases that differ only in the ion or the ligand, the 104 changes were off by 29% of their measured mean size, and 99% of the 83 of 0.2 V or more had the right sign. Within one oxidation state, the 46 changes were off by 18% of their measured mean size, and 100% of the 35 of 0.2 V or more had the right sign. The check of ωB97M-V, whose marks were 0.3 V, 50% and 85%, was missed."], "members": [{"member": "n = 1", "note": "[CrO₂F(OH)] + 2 H₂O + 3 H⁺ + 3 e⁻ ⇌ [CrF(OH)₂(H₂O)₃].", "ωB97M-V": 1.5, "PBE0-D3(BJ)": 1.32, "r²SCAN-D4": 0.81, "LC-ωPBE-D3(BJ)": 1.39}, {"member": "n = 2", "note": "[CrO₂F₂] + 2 H₂O + 3 H⁺ + 3 e⁻ ⇌ [CrF₂(OH)(H₂O)₃].", "ωB97M-V": 1.72, "PBE0-D3(BJ)": 1.55, "r²SCAN-D4": 1.03, "LC-ωPBE-D3(BJ)": 1.6}], "agreement": {"margin": 0.05, "all methods": {"on_each_member's_sign": {"agree": 2, "disagree": 0}, "on_each_pair's_order": {"agree": 1, "disagree": 0}}, "PBE0-D3(BJ) against ωB97M-V": {"on_each_member's_sign": {"agree": 2, "disagree": 0}, "on_each_pair's_order": {"agree": 1, "disagree": 0}, "mean_difference": -0.175, "mean_absolute_difference_as_percent_of_the_mean_size": 10.9, "mean_absolute_difference_in_changes_between_members_as_percent_of_their_mean_size": 4.5}, "r²SCAN-D4 against ωB97M-V": {"on_each_member's_sign": {"agree": 2, "disagree": 0}, "on_each_pair's_order": {"agree": 1, "disagree": 0}, "mean_difference": -0.69, "mean_absolute_difference_as_percent_of_the_mean_size": 42.9, "mean_absolute_difference_in_changes_between_members_as_percent_of_their_mean_size": 0.0}, "LC-ωPBE-D3(BJ) against ωB97M-V": {"on_each_member's_sign": {"agree": 2, "disagree": 0}, "on_each_pair's_order": {"agree": 1, "disagree": 0}, "mean_difference": -0.115, "mean_absolute_difference_as_percent_of_the_mean_size": 7.1, "mean_absolute_difference_in_changes_between_members_as_percent_of_their_mean_size": 4.5}}}]}